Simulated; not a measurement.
{"formula": "AgGaP2S6", "space_group": "C2", "property": "band gap under pressure", "method": {"name": "r²SCAN+rVV10, from cells of slightly less and more volume with the shape and atoms relaxed, at 0 K", "program": "dft", "known_error": "In our tests of r²SCAN on nine mostly stiff crystals without moments, the gap's dE/d ln V was on average 1.0 eV from the measured one and its dE/dP 7 meV per GPa, though a soft crystal's error per GPa can be many times that."}, "notes": ["Its molecules, chains or layers are only weakly bound to one another, so the modulus, and any slope per GPa, is rough.", "The remaining notes are on the crystal's structure and ground state.", "r²SCAN+rVV10 puts Cu's and Ag's filled d levels too high, so such a compound's gap is typically 0.6 to 1.1 eV too narrow, and can close."], "caution": "Some of these results are doubtful; see the notes after them.", "values": {"gap_slope_with_pressure_meV_per_GPa": -19.6, "gap_slope_with_log_volume_eV": 0.54, "least_direct_gap_slope_with_log_volume_eV": -0.5, "hydrostatic_bulk_modulus_GPa": 27.5}, "structure": {"cell": {"a": 6.043, "b": 10.476, "c": 6.781, "beta": 106.72}, "sites": [["Ag", "2a", 0, 0, 0], ["Ga", "2a", 0, 0.6658, 0], ["P", "4c", 0.0554, 0.3333, 0.1706], ["S", "4c", 0.2174, 0.5035, 0.2537], ["S", "4c", 0.2316, 0.6796, 0.7493], ["S", "4c", 0.2431, 0.3163, 0.7492]], "relaxed_in": "r²SCAN+rVV10", "starting_structure": "a calculated one, made by putting other elements into a structure from the Materials Project or the Crystallography Open Database and relaxing it with the learned potential PET-OMat"}, "ground_state": {"method": "r²SCAN+rVV10", "program": "dft", "energy_above_hull_meV_per_atom": 18, "band_gap_eV": 1.3, "magnetic_order": "none"}, "notes_on_the_results": {"notes": ["With 2% less and more volume (steps of 0.02 in ln V), and the shape and atoms relaxed, the pressure changes by +0.62 and −0.48 GPa, which is a bulk modulus of 27.5 GPa. Each 1% of volume changes a by 0.14%, b by 0.13% and c by 0.67%, and the angles too.", "The r²SCAN+rVV10 gap changes by −11 meV when squeezed and by +11 meV when stretched, so dE/d ln V is 0.54 eV and dE/dP is −19.6 meV per GPa.", "The least direct gap changes by +12 meV when squeezed and by −8 meV when stretched, so its dE/d ln V is −0.50 eV and its dE/dP is 18.3 meV per GPa.", "A slope of under 1 eV in the volume is within the method's error, so even its sign is unsure.", "The remaining notes are on the crystal's structure and ground state.", "The crystal lies 18 meV per atom above another structure of this formula, one built by analogy with a form of AgGaP₂Se₆, in space group Pbca."]}, "run_times": {"this_property": ["r²SCAN+rVV10 relaxation in a fixed cell, 7 runs (10 atoms, 180 k-points): from 9 s (3 steps) to 39 s (4 steps) on 16 vCPUs, summing to 2.9 min.", "r²SCAN+rVV10 single point with band energies, 2 runs (10 atoms, 48 k-points, bands at 58 k-points): 22 to 33 s each on 4 vCPUs (Intel Xeon).", "r²SCAN+rVV10 single point with band energies (10 atoms, 48 k-points, bands at 58 k-points): 7 s on 16 vCPUs (AMD EPYC).", "Together these used 52 vCPU-minutes."]}}